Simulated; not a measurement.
{"formula": "Hf3TiN4", "space_group": "Pm-3m", "property": "core-level shift in X-ray photoemission", "of": {"line": "Hf 4f", "reference": "hafnium, in space group 194"}, "method": {"name": "r²SCAN without spin–orbit coupling, with a core electron lifted to the Fermi level on one atom in a supercell of 32 atoms, and the valence electrons relaxed (ΔSCF). Our own script subtracts the reference crystal's result", "program": "VASP 6.6.1", "known_error": "Our only tests on magnets were ten lines of Fe, Co, Ni, NiO, Co₃Sn₂S₂, CuBi₂O₄ and VN (to which r²SCAN gives moments), of which divalent Cu's lay 1.5 eV below the measured one, and the others from 0.7 below to 0.4 above, while in ionic oxides without moments most lines were about 1 eV too high."}, "notes": ["A positive shift is a higher binding energy than the reference's. The initial-state part is from the level's depth in the ground state, and the screening part is positive where the hole is screened less well than in the reference. Satellites, vibrations and surfaces are left out.", "The level's depth is from the crystal's own cell, and the screening part from two runs of the supercell with the same settings, with the hole and without. There the hole's atom is a species of its own, and the others may have softer PAW files.", "The reference was calculated at its measured structure."], "caution": "The crystal's structure or ground state is in some doubt; see the notes after the results.", "values": {"binding_energy_from_the_fermi_level_eV": 14.97, "binding_energy_shift_eV": 0.77, "initial_state_part_eV": 0.58, "screening_part_eV": 0.19, "counted_from": "the Fermi level", "reference_counted_from": "the Fermi level"}, "structure": {"cell": {"a": 4.469}, "sites": [["Hf", "3c", 0, 0.5, 0.5], ["Ti", "1a", 0, 0, 0], ["N", "1b", 0.5, 0.5, 0.5], ["N", "3d", 0.5, 0, 0]], "relaxed_in": "r²SCAN", "starting_structure": "an ordered model of a disordered alloy, made by putting other elements into a structure from the Materials Project or the Crystallography Open Database and relaxing it with the learned potential PET-OMat"}, "ground_state": {"method": "r²SCAN", "program": "our DFT code", "energy_above_hull_meV_per_atom": 42, "magnetic_order": "antiferromagnetic"}, "notes_on_the_results": {"notes": ["The spins were started in the crystal's antiferromagnetic order. The reference, hafnium, is calculated with no moments allowed, so any shift includes what the moments themselves do.", "The remaining notes are on the crystal's structure and ground state.", "Only some starts reach its moments, and DFT often gives such a metal moments that the real one lacks, so this one's may not be real.", "Relaxing the crystal in its magnetic order failed or led to another order, so its structure is not its own minimum."]}, "run_times": {"this_property": ["VASP, r²SCAN ground state with its core levels, 2 runs: 29 s (2 atoms, 5,733 k-points) and 25 min (16 atoms, 504 k-points, spin-polarised) on 16 vCPUs (AMD EPYC).", "VASP, r²SCAN ΔSCF core-level binding energy from a ground state and a core-hole run, 2 runs: 8.0 min (36 atoms, 48 k-points) and 12 min (32 atoms, 4×4×4 k-mesh, spin-polarised) on 16 vCPUs (AMD EPYC).", "Together these used 12 vCPU-hours.", "Its runs, timed or not, include those on its reference."]}}